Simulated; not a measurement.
{"formula": "CaZnBi2", "space_group": "I4/mmm", "property": "plasma frequency and Fermi velocity", "method": {"name": "r²SCAN+rVV10", "program": "The DFT code and BoltzTraP2 26.3.1", "known_error": "In our tests on 28 metals, its plasma frequencies missed the measured ones by 13% in the median and were mostly too high, most of all in the magnets Fe and FeSn, at 1.7 and 2.6 times the measured."}, "caution": "Some of these results are doubtful; see the notes after them.", "structure": {"cell": {"a": 4.47, "c": 21.702}, "sites": [["Ca", "4e", 0, 0, 0.1191], ["Zn", "4d", 0, 0.5, 0.25], ["Bi", "4c", 0, 0.5, 0], ["Bi", "4e", 0, 0, 0.3322]], "relaxed_in": "r²SCAN+rVV10", "starting_structure": "a calculated one, made by putting other elements into a structure from the Materials Project or the Crystallography Open Database and relaxing it with the learned potential PET-OMat"}, "values": {"plasma_frequency_eV": null, "rms_fermi_velocity_1e5_m_per_s": null, "resistivity_times_mean_free_path_1e-16_ohm_m2": null}, "ground_state": {"method": "r²SCAN+rVV10", "program": "dft", "energy_above_hull_meV_per_atom": 44, "magnetic_order": "none"}, "notes_on_the_results": {"notes": ["BoltzTraP2 interpolated the bands from 13427 irreducible k-points. The sums over the Fermi surface are at 300 K, without spin–orbit coupling. The plasma frequency is Drude's, unscreened. All electrons are taken to have one mean free path λ, which isn't calculated. Correlations that make electrons heavier are left out. The figures below failed a check, so they are only a guide, and aren't given as values.", "The plasma frequency is 4.96 eV in the ab plane and 1.12 along c, with a root mean square of 4.10. The root-mean-square velocity is 9.63 × 10⁵ m/s. On their own k-mesh, these sums have 0.19 states per eV and atom at the Fermi level.", "The resistivity times λ is 25.5 × 10⁻¹⁶ Ω m² in the ab plane and 145 along c, with a harmonic mean of 35.1.", "These figures aren't settled: between the two densest k-meshes that were used, the lowest, the middle and the highest plasma frequency differ by 0.00, 0.31 and 0.31 eV, and their root mean square by 6%."]}, "run_times": {"this_property": ["r²SCAN+rVV10 single point with band energies, 18 runs (8 atoms, 243 k-points): from 6 s (bands at 244 k-points) to 54 s (bands at 2,685 k-points) on 16 vCPUs (AMD EPYC), summing to 7.4 min.", "BoltzTraP2, band interpolation and Boltzmann transport, 5 runs (8 atoms, 5 bands): from 5 s (60 irreducible k-points) to 27 s (1,624 irreducible k-points) on 4 vCPUs (AMD EPYC), summing to 59 s.", "BoltzTraP2, band interpolation and Boltzmann transport, 2 runs (8 atoms, 5 bands): 1.9 min (4,499 irreducible k-points) and 15 min (13,427 irreducible k-points) on 32 vCPUs (AMD EPYC).", "Together these used 11 vCPU-hours."]}}